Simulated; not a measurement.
{"formula": "Pd2AuGa", "space_group": "P4/mmm", "property": "plasma frequency and Fermi velocity", "method": {"name": "r²SCAN", "program": "The DFT code and BoltzTraP2 26.3.1", "known_error": "In our tests on 28 metals, its plasma frequencies missed the measured ones by 13% in the median and were mostly too high, most of all in the magnets Fe and FeSn, at 1.7 and 2.6 times the measured."}, "notes": ["BoltzTraP2 interpolated the bands from 312 irreducible k-points. The sums over the Fermi surface are at 300 K, without spin–orbit coupling. The plasma frequency is Drude's, unscreened. All electrons are taken to have one mean free path λ, which isn't calculated. Correlations that make electrons heavier are left out."], "structure": {"cell": {"a": 2.943, "c": 7.044}, "sites": [["Pd", "2g", 0, 0, 0.2823], ["Au", "1c", 0.5, 0.5, 0], ["Ga", "1d", 0.5, 0.5, 0.5]], "relaxed_in": "r²SCAN", "starting_structure": "a calculated one, made by putting other elements into a structure from the Materials Project or the Crystallography Open Database and relaxing it with the learned potential PET-OMat"}, "values": {"plasma_frequency_eV": 6.53, "rms_fermi_velocity_1e5_m_per_s": 9.1, "resistivity_times_mean_free_path_1e-16_ohm_m2": 11.2, "lowest_plasma_frequency_eV": 6.17, "highest_plasma_frequency_eV": 7.22, "resistivity_times_mean_free_path_along_best_axis_1e-16_ohm_m2": 10.2, "resistivity_times_mean_free_path_along_worst_axis_1e-16_ohm_m2": 11.8}, "ground_state": {"method": "r²SCAN", "program": "dft", "energy_above_hull_meV_per_atom": 19, "magnetic_order": "none"}, "notes_on_the_results": {"notes": ["The plasma frequency is 6.17 eV in the ab plane and 7.22 along c, with a root mean square of 6.53. On their own k-mesh, these sums have 0.30 states per eV and atom at the Fermi level.", "The resistivity times λ is 11.8 × 10⁻¹⁶ Ω m² in the ab plane and 10.2 along c, with a harmonic mean of 11.2."]}, "run_times": {"this_property": ["r²SCAN single point with band energies, 3 runs (4 atoms, 726 k-points): from 10 s (bands at 126 k-points) to 11 s (bands at 320 k-points) on 4 vCPUs (AMD EPYC), summing to 32 s.", "BoltzTraP2, band interpolation and Boltzmann transport, 2 runs (4 atoms, 4 bands): 10 s (126 irreducible k-points) and 10 s (312 irreducible k-points) on 4 vCPUs (Intel Xeon).", "Together these used 3.5 vCPU-minutes."]}}